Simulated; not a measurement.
{"formula": "SrMnNiP2", "space_group": "I-4m2", "property": "band gap", "method": {"name": "HSE06, without phonons or spin–orbit coupling", "program": "dft", "known_error": "In our tests HSE06 and r²SCAN disagreed on which magnets are half-metals, as on Co₂MnSi and Co₂FeSi, and we have no test of one spin's gap against measurement."}, "notes": ["The run keeps the crystal's symmetry, so it could miss a gap that needs orbitals or charges to order.", "HSE06 exaggerates a metal's splitting of the spins, and can make a half-metal of one that really has no such gap, or no moments.", "The remaining notes are on the crystal's structure and ground state.", "r²SCAN can give a metal moments that are too large, or that the real one lacks, and can choose the wrong order."], "structure": {"cell": {"a": 3.894, "c": 11.815}, "sites": [["Sr", "2a", 0, 0, 0], ["Mn", "2c", 0, 0.5, 0.25], ["Ni", "2d", 0, 0.5, 0.75], ["P", "4e", 0, 0, 0.3542]], "relaxed_in": "r²SCAN", "starting_structure": "a calculated one from the Open Quantum Materials Database"}, "values": {"band_gap_eV": 0.0, "gap_of_one_spin_eV": 1.1}, "ground_state": {"method": "r²SCAN", "program": "dft", "energy_above_hull_meV_per_atom": 38, "band_gap_eV": 0.0, "magnetic_order": "ferromagnetic"}, "notes_on_the_results": {"notes": ["It is a half-metal in HSE06: the minority spin has a gap of 1.10 eV, with the Fermi level about 0.4 eV above the gap's lower edge.", "In r²SCAN it is a half-metal too."]}, "run_times": {"this_property": ["HSE06 single point with band energies (5 atoms, 147 k-points, bands at 8 k-points, spin-polarised): 25 s on 16 vCPUs (AMD EPYC).", "HSE06 single point (5 atoms, 147 k-points, spin-polarised): 17 s on 16 vCPUs (AMD EPYC).", "Together these used 11 vCPU-minutes."]}}